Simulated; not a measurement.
{"step": "MoO2Br2* + Al* → MoO2Br* + AlBr*", "face": "Mo(110)", "about": "Part of a network of reactions for the thermal atomic layer deposition of Mo on itself. The slab was cut from the crystal at rev-vdW-DF2's lattice (a = 3.149 Å), and is 6.7 Å thick, with its lowest 50% of atoms held. In rev-vdW-DF2's tests of this slab with Cl, CO and an adatom, a finer k-mesh than the energies' moved an energy of adsorption by up to 0.03 eV (1.5%), a wider cell (where the site was the same) by 0.02 eV (0.8%), and more held layers by 0.02 eV (0.9%), where the percentages are of those energies' mean size. ", "method": "Plane-wave PAW DFT in our DFT code. rev-vdW-DF2 made the structures and vibrations, from starts that learned potentials proposed, and r²SCAN+rVV10, optB88-vdW and RPBE are single points on those structures. optB88-vdW is close kin to rev-vdW-DF2, so their agreement shows little, and RPBE has no dispersion, so it binds large fragments too weakly. A star marks what is adsorbed. Each fragment is alone in its cell on a clean face, where a film that grows is crowded and rough. Energies are electronic, with no zero-point energy unless they say so. The slab is Mo64, with its lowest 32 atoms held, in a cell of 1.12 nm² by 22.5 Å, with a dipole correction. Its k-mesh is 2×2 shifted for structures and 3×3 for energies, which are extrapolated from a Gaussian smearing of 0.2 eV. Each energy had a search for lower electronic states. rev-vdW-DF2's also tested for a magnet, and the other methods have spin only where it found one. Wavenumbers are with the slab held still, so by the reduced mass the stretch of a bond to one of its atoms is too low, by up to about half where that atom is much the lighter. Reactants and products are each at their lowest found, and apart, from runs that aren't among those timed here. For a metal complex that any cycle doses, a whole silane, H2, O2, O3 and N2O, that is only among the forms in which it lands from the gas. Atoms count as bonded within 1.22 times the sum of their covalent radii plus 0.1 Å, and hollows of different stacking aren't told apart.", "search": "The learned potential PET-MAD began 18 scans and 40 guesses with the bonds half made, and refined the lowest, which it also tried at 24 other places. Another learned potential climbed from 32 copies of the lowest tops. DFT tried 2 of the lowest paths, and a lower one may exist. Moves between sites and conformers are taken to be faster than the step. One calculator jumped between all these structures, which is the likely cause of any warning on its trajectory's energy.", "known_errors": ["Against 15 barriers of small molecules on Ru, Rh, Ir and NiAl, derived from measurements (three are those of functionals that match molecular beams, one of them RPBE), the mean absolute error was 0.41 eV (46% of the mean size) in rev-vdW-DF2, 0.50 (55%) in r²SCAN+rVV10, 0.35 (39%) in optB88-vdW and 0.16 (18%) in RPBE. On average rev-vdW-DF2 put the 7 from the gas 0.56 eV (77%) too low, the 5 splittings on the surface 0.29 eV (31%) too low and the 3 recombinations 0.28 eV (22%) too high. In rev-vdW-DF2, 29 differences between them of over 0.2 eV (0.87 on average) were 58% off, and 86% had the right sign. So rev-vdW-DF2 missed our pass mark (0.2 eV and 25%, with differences under 50% off and 85% right in sign). RPBE met it. Trends between faces are barely tested. No measured case had a halogen, a precursor or a large ligand, or was on Mo or a silicide.", "In all 26 whole reactions that were checked against tabulated enthalpies (of metal halides, carbonyls and RuO₄), all four methods put the way from the gaseous precursor to the film too far uphill, by a mean 1.6 to 1.9 eV a molecule (47% to 57% of the mean size). Their spread doesn't show this error, and how it's shared among the steps is unknown.", "A random 162 steps were searched again on PET-MAD alone, about three times as hard and from another seed. In rev-vdW-DF2 its top was over 0.1 eV lower (about 14% of a typical barrier) in 24, and that much higher in 11. Only 10 of the lower ones were converged saddles that lead to the products, and those were at most 0.5 eV lower.", "As a test of the program alone, VASP made r²SCAN+rVV10 single points on the same structures for 1099 steps of smaller fragments without spin. Its barriers differed from our DFT code's by a mean 0.004 eV (0.6% of their mean size), and by at most 0.03."], "outcome": "The top is a saddle that was converged on DFT's forces, with a negative curvature along its mode. DFT relaxations from its two sides gave the structures before and after it. Those could stop at 0.05 eV/Å, so either may be a shelf and no true minimum.", "top_above_the_reactants_eV": {"rev-vdW-DF2": 0.9, "r²SCAN+rVV10": 1.04, "optB88-vdW": 0.88, "RPBE": 0.96, "range": "0.16 eV, 17% of their mean size (0.16 eV without RPBE)"}, "reaction_energy_eV": {"rev-vdW-DF2": 0.34, "r²SCAN+rVV10": 0.32, "optB88-vdW": 0.25, "RPBE": -0.2, "range": "0.54 eV, 195% of their mean size (0.09 eV without RPBE)", "signs": "differ, but only by RPBE's"}, "rates": {"about": "By transition-state theory, at kT/h over the highest in free energy of the top and the two sides, with no tunnelling, diffusion or count of equivalent paths. Where two fragments meet, a constant is per site, and is to be multiplied by both coverages. The adsorbate's atoms vibrate harmonically on a rigid slab, with imaginary modes and those under 50 cm⁻¹ raised to that, which understates the entropy of what is loosely bound.", "°C": [200, 300, 400], "forward": {"rev-vdW-DF2_zero_point_change_to_the_top_eV": -0.02, "rev-vdW-DF2_prefactor_over_the_top_at_300_°C_per_s": "4.1e+12", "log10_rate_constant_per_s": {"rev-vdW-DF2": [3.2, 4.9, 6.1], "r²SCAN+rVV10": [1.7, 3.6, 5.0], "optB88-vdW": [3.4, 5.1, 6.2], "RPBE": [2.5, 4.3, 5.6], "range": [1.7, 1.5, 1.2], "range_without_RPBE": [1.7, 1.5, 1.2]}}, "backward": {"rev-vdW-DF2_zero_point_change_to_the_top_eV": -0.01, "rev-vdW-DF2_prefactor_over_the_top_at_300_°C_per_s": "1.1e+12", "log10_rate_constant_per_s": {"rev-vdW-DF2": [6.2, 7.2, 8.0], "r²SCAN+rVV10": [4.4, 5.8, 6.7], "optB88-vdW": [5.4, 6.6, 7.4], "RPBE": [-0.3, 1.9, 3.4], "range": [6.5, 5.3, 4.6], "range_without_RPBE": [1.8, 1.4, 1.3]}}}, "in_rev-vdW-DF2": {"apart": {"MoO2Br2*": "Mo to 4 Mo; Br to 3 Mo; Br to 2 Mo; O to 2 Mo; O to 3 Mo", "Al*": "Al to 4 Mo", "AlBr*": "Al to 4 Mo", "MoO2Br*": "Mo to 4 Mo; Br to 1 Mo; O to 3 Mo (×2)"}, "along_the_path": {"before": {"eV_against_the_top_on_the_structures_mesh": -0.52, "parting_Mo1–Br3_Å": 2.6, "forming_Br3–Al6_Å": 3.38, "bonded": "Mo to 4 Mo; Br to 2 Mo; Br to 1 Mo; O to 2 Mo; O to 3 Mo; Al to 4 Mo"}, "top": {"eV_against_the_top_on_the_structures_mesh": 0.0, "parting_Mo1–Br3_Å": 3.32, "forming_Br3–Al6_Å": 3.14, "bonded": "Mo to 4 Mo; Br to 2 Mo; Br to 3 Mo; O to 2 Mo; O to 3 Mo; Al to 4 Mo"}, "after": {"eV_against_the_top_on_the_structures_mesh": -0.1, "parting_Mo1–Br3_Å": 3.94, "forming_Br3–Al6_Å": 2.88, "bonded": "Mo to 4 Mo; Br to 2 Mo; Br to 3 Mo; O to 2 Mo; O to 3 Mo; Al to 3 Mo"}}, "at_the_top": {"bonds_to_the_slab_Å": {"Mo1–Mo(s)": [2.29, 2.62, 3.0, 3.33], "Br2–Mo(s)": [2.75, 2.8], "Br3–Mo(s)": [2.71, 2.77, 3.12], "O4–Mo(s)": [2.05, 2.16], "O5–Mo(s)": [2.1, 2.17, 2.19], "Al6–Mo(s)": [2.55, 2.72, 2.78, 3.29]}, "own_bonds_Å": {"Mo1–Br2": 2.72, "Mo1–O4": 1.99, "Mo1–O5": 2.07}, "bader_charge_e": -1.84, "bader_charges_e": {"Mo1": 0.96, "Br2": -0.53, "Br3": -0.56, "O4": -1.07, "O5": -1.11, "Al6": 0.48}, "work_function_eV": {"clean": 4.84, "with_it": 4.44}, "d_band_centre_of_the_bonded_atoms_when_clean_eV": -0.21, "largest_move_of_a_slab_atom_Å": 0.24, "wavenumbers_cm-1": "73i 69 74 77 105 106 121 133 161 164 222 244 250 284 379 404 456 501", "structure_Å": "Mo1 0.00 0.00 1.91; Br2 -1.57 -2.14 2.50; Br3 2.36 -2.30 2.29; O4 1.04 1.69 1.74; O5 -1.82 0.84 1.41; Al6 5.49 -2.26 2.07; Mo(s) -2.26 -0.89 0.15; Mo(s) 0.52 -0.97 -0.10; Mo(s) -0.40 1.88 0.13; Mo(s) 2.33 1.60 0.14; Mo(s) -1.28 -3.46 0.04; Mo(s) 1.46 -3.49 0.03; Mo(s) 3.26 -0.88 0.08; Mo(s) 4.16 -3.51 0.05; Mo(s) -3.16 1.73 0.07; Mo(s) 5.97 -0.84 -0.01; Mo(s) 6.90 -3.50 0.01"}}, "run_times": ["a search for a fragment's poses with the learned potential PET-MAD (69 atoms): 492 s on 16 vCPUs (AMD EPYC).", "a search for a step's saddles with the learned potential PET-MAD (70 atoms): 753 s on 16 vCPUs (AMD EPYC).", "rev-vdW-DF2 search for a saddle and its ends in our DFT code, with the learned potential PET-MAD choosing the steps (70 atoms): 826 s on 16 vCPUs (AMD EPYC).", "rev-vdW-DF2 relaxation of a slab in our DFT code (64 atoms): 29 s on 16 vCPUs (AMD EPYC).", "rev-vdW-DF2 single point on a slab in our DFT code, with a search for lower electronic states, 3 runs (64 to 70 atoms): 19 to 394 s each on 16 vCPUs (AMD EPYC, Intel Xeon).", "r²SCAN+rVV10 single point on a slab in our DFT code, with a search for lower electronic states, 2 runs (64 to 70 atoms): 123 to 140 s each on 16 vCPUs (AMD EPYC).", "optB88-vdW single point on a slab in our DFT code, with a search for lower electronic states, 2 runs (64 to 70 atoms): 37 to 92 s each on 16 vCPUs (AMD EPYC, Intel Xeon).", "RPBE single point on a slab in our DFT code, with a search for lower electronic states, 2 runs (64 to 70 atoms): 32 to 49 s each on 16 vCPUs (AMD EPYC).", "searches for saddles and their ends with a learned potential, and not DFT (70 atoms): 13 s on one shared H100.", "rev-vdW-DF2 force constants of an adsorbate by finite differences in our DFT code (70 atoms): 390 s on 16 vCPUs (AMD EPYC)."]}